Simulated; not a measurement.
{"formula": "Ge(TeO3)2", "space_group": "P2_1/c", "property": "point defect", "of": {"defect": "Ge vacancy"}, "method": {"name": "r²SCAN supercell at one k-point, searched from several starting structures in PBEsol, corrected for its size, and set against HSE06's band edges", "program": "VASP 6.6.1, with our DFT code for the band edges and the permittivity, and pydefect 0.10.1 for the correction", "known_error": "This sort of defect wasn't checked systematically, but donors' levels deeper than 0.1 eV were 0.4 eV from measured ones on average, and anion vacancies' 0.6 eV; formation energies were 0.5 eV off for Schottky and Frenkel pairs, nearly all in halides, and a like calculation of neutral oxygen vacancies was 0.8 eV off."}, "notes": ["Charges from +4 to −4 were calculated, in a supercell of 72 atoms whose images lie 10.5 Å apart. There, at one mean-value k-point, away from Γ, VASP relaxed 73 defect structures with PBEsol, and then, with r²SCAN, the best at each charge that the defect held. A relaxation stops, often at its first step in the second functional, once it is predicted to gain under 4 meV more in the first or 8 meV in the second, and that gain is counted. One that runs out of steps may have up to 50 meV left. The size correction (after Kumagai and Oba) uses a static permittivity of 7.6 to 9.2 by axis.", "The band edges are HSE06's, by our DFT code, 5.4 eV apart. Aligned by the mean electrostatic potential, HSE06's valence-band top lies 0.62 eV below r²SCAN's, and its conduction-band bottom 0.30 eV above r²SCAN's, whose gap is 4.46 eV with the supercell's settings. These values leave out spin–orbit coupling, which narrows the ground state's gap by 0.09 eV. Unless it is said below, a deep level stays put while those edges move, so its depth changes by that edge's shift.", "Only the nearest neighbours are listed, so longer bonds may be left out.", "The remaining notes are on the crystal's structure and ground state.", "The gap in r²SCAN is typically 20 to 30% too narrow, by our tests."], "caution": "Some of these results are doubtful; see the notes after them.", "values": {"stable_charges": null, "transition_levels": null, "formation_energy_with_fermi_level_at_valence_band_top_eV": null, "formation_energy_with_fermi_level_in_mid_gap_eV": null}, "structure": {"cell": {"a": 5.249, "b": 7.129, "c": 8.955, "beta": 124.51}, "sites": [["Ge", "2a", 0, 0, 0], ["Te", "4e", 0.3, 0.1565, 0.7804], ["O", "4e", 0.1867, 0.0877, 0.2383], ["O", "4e", 0.2742, 0.7076, 0.588], ["O", "4e", 0.2882, 0.1477, 0.9887]], "relaxed_in": "r²SCAN", "starting_structure": "a measured one from the Crystallography Open Database"}, "ground_state": {"method": "r²SCAN", "program": "our DFT code", "energy_above_hull_meV_per_atom": 0, "magnetic_order": "none"}, "notes_on_the_results": {"notes": ["The defect's levels aren't settled, since at a charge of +4 a run didn't finish or didn't settle.", "The study goes on without counting those runs of the defect, so none of the numbers below is settled. As the Fermi level rises through the gap, the defect's charge goes from +4 to +3, then +2, then +1, then 0, then −1, then −2, then −3, then −4. (+4/+3) lies 0.26 eV above the valence-band top and 5.12 eV below the conduction-band bottom. (+3/+2) lies 0.77 eV above the valence-band top and 4.61 eV below the conduction-band bottom. (+2/+1) lies 0.93 eV above the valence-band top and 4.45 eV below the conduction-band bottom. (+1/0) lies 1.46 eV above the valence-band top and 3.92 eV below the conduction-band bottom. (0/−1) lies 1.95 eV above the valence-band top and 3.43 eV below the conduction-band bottom. (−1/−2) lies 2.14 eV above the valence-band top and 3.24 eV below the conduction-band bottom. (−2/−3) isn't settled: it comes out 2.81 eV above the valence-band top and 2.56 eV below the conduction-band bottom, but would move towards the trapped hole's level by as much as that one is too deep. The crossing (−2/−4) doesn't depend on that, and lies 3.06 eV above the valence-band top. (−3/−4) lies 3.31 eV above the valence-band top and 2.07 eV below the conduction-band bottom: its hole traps itself on a single O (one with 1 Te neighbour). That comes from the closed shell's own orbital, counted from the band edge, which avoids the self-interaction that spreads such a carrier. This level moves with that edge, so HSE06's shift is no part of its depth.", "At a charge of −4, its 6 nearest O (at first 1.89 Å away) move by 0.2 to 0.5 Å outwards. At a charge of −2, one O atom nearby moves 1.2 Å, and then has 2 Te at 1.99 Å, while 2 other O atoms move 0.8 to 0.9 Å. At a charge of −1, with one unpaired electron and 80% of the atoms' spin on one Te and four O, its 6 nearest O (at first 1.89 Å away) move by up to 0.5 Å outwards and 0.1 Å inwards, and two O have formed a bond of 1.44 Å. At a charge of 0, one O atom nearby moves 1.3 Å, and then has 1 O at 1.47 Å, while 3 other O atoms move 0.8 to 1.2 Å. At a charge of +1, with one unpaired electron and 94% of the atoms' spin on two O, one O atom nearby moves 1.5 Å, and then has 1 O at 1.32 Å, while 2 other O atoms move 1.0 to 1.2 Å. At a charge of −3 the defect has the trapped hole. 76% of its orbital is on one O, with 12% on another O nearby. The first O's bond to Te, of 1.82 Å, lengthens by 0.07 Å. Another bond of 2.64 Å, between one O and one Te, shortens by 0.33 Å.", "Formation energy, not settled: 5.02 eV with the Fermi level in mid-gap (2.88 eV at the valence-band top and −4.99 eV at the conduction-band bottom), under the conditions of growth that favour the defect most, with a chemical potential, counted from the element at 0 K, of −3.37 eV for Ge, in equilibrium with O₂ gas at 1000 K and 1 bar and solid TeO₂ from the Materials Project. Under the conditions that favour it least, it costs 1.14 eV more. Where the energy is below zero, the defect would form until it had moved the Fermi level.", "At a charge of −1 the defect can capture an electron from the conduction-band bottom, which frees 3.24 eV. Its luminescence isn't settled, since its levels aren't, so these numbers are only for information. The atoms then rearrange, by 23.1 amu^½ Å in mass-weighted distance, and give 0.87 eV to phonons, so the emission peaks at 2.36 eV. Of that relaxation, 0.16 eV is the correction for the cell's size, mostly for the ions' polarisation beyond it. The motion and its forces are only those within the cell. An atom moves by 1.5 Å or more, so that distance is too long if a like site lies nearer. By the forces that set off that motion, the phonons' mean energy is 59 meV, and so the Huang–Rhys factor is 15. That makes the band 0.53 eV wide at half its height in the cold, and 0.59 eV at 300 K. The two states' parabolas cross 1.6 eV up, which is the classical barrier to capture without light. Any error in HSE06's gap passes into these energies.", "At a charge of +4 at least one starting structure didn't settle, or rearranged the whole cell, and is left out. At a charge of −2 or above, the vacancy's holes can bond the anions around it in many ways. So further starting structures brought those anions together, or moved one towards the empty site. The most promising new structures, if any, were also relaxed in r²SCAN, and count where it finds them clearly lower. A still lower one isn't ruled out. That near the valence-band top, and at so high a charge, (+4/+3) may not lie in the gap at all, given the error of the correction for the cell's size."]}, "run_times": {"this_property": ["Our DFT code, r²SCAN single point (18 atoms, 36 k-points): 9 s on 4 vCPUs (AMD EPYC).", "Our DFT code, HSE06 single point with band energies (18 atoms, 24 k-points, bands at 4 k-points): 73 s on 16 vCPUs (AMD EPYC).", "Our DFT code, r²SCAN single point with band energies (18 atoms, 64 k-points, bands at 4 k-points): 19 s on 4 vCPUs (AMD EPYC).", "Our DFT code, r²SCAN DFPT Γ-point phonons, permittivity and Born charges with their ground state (18 atoms, 36 k-points, further k-points of its own for the field's response): 38 s on 16 vCPUs (AMD EPYC).", "pydefect, finite-size charge corrections, 82 runs: 1 to 3 s each on 4 vCPUs, summing to 2.8 min.", "Its runs, timed or not, include those on the perfect crystal, and any on an element, but not those behind its hull of competing phases."]}}